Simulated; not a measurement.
{"formula": "Ba2AgIn", "space_group": "P2_1/m", "property": "optical response and colour of a metal", "method": {"name": "r²SCAN", "program": "dft", "known_error": "In our tests on 21 metals, its reflectance near 633 nm missed the measured one by 4 percentage points in the median, but by 19 to 28 in copper, TiN and AuAl₂, and in an earlier test by 38 in VN."}, "notes": ["The spectrum is that of independent particles, without local fields or spin–orbit coupling. The free electrons' damping isn't calculated, but taken as 0.1 eV. The transitions between bands are smeared by 0.1 eV, and their lifetimes, which would smooth peaks and dips, are left out.", "A reflectance is a flat surface's at normal incidence, and the colour is that of its mirror reflection in daylight. They and ε are means over polarisations. The film is free-standing and has that mean ε, and the sunlight is AM1.5G. The sphere is far smaller than the wavelength, and a value for a range is a mean over photon energy. The dip is the lowest clear local minimum from 390 to 750 nm, and its place is only rough.", "r²SCAN puts the filled d bands of Ag too high, so any transitions from them begin too low, in a true metal by some tenths of an eV."], "structure": {"cell": {"a": 6.442, "b": 5.15, "c": 9.675, "beta": 103.23}, "sites": [["Ba", "2e", 0.2134, 0.25, 0.4177], ["Ba", "2e", 0.7208, 0.25, 0.9405], ["Ag", "2e", 0.6689, 0.25, 0.2809], ["In", "2e", 0.1728, 0.25, 0.7718]], "relaxed_in": "r²SCAN", "starting_structure": "a calculated one from the Alexandria database"}, "values": {"unscreened_plasma_energy_of_free_electrons_eV": null, "polarisation_of_plasmon_and_onset": "none, as they are those of the mean ε", "lowest_plasmon_eV": null, "interband_onset_eV": null, "reflectance_percent": {"450 nm": 37, "550 nm": 46, "633 nm": 54, "650 nm": 55}, "permittivity_at_633_nm": {"ε1": -3.8, "ε2": 12}, "dip_in_reflectance": {"wavelength_nm": 440, "reflectance_percent": 35}, "interband_ε2": {"0.5 eV": 48, "0.75 eV": 43, "1 eV": 24, "1.25 eV": 22, "1.5 eV": 17, "2 eV": 11, "3 eV": 7.6, "5 eV": 3.0}, "plasmonic_quality_−ε1/ε2_at_633_nm": 0.32, "colour_CIELAB": {"L*": 74, "a*": 4, "b*": 10, "C*": 11}, "sunlight_absorbed_by_an_opaque_piece_percent": 48, "daylight_through_a_10_nm_film_percent": 43, "width_of_hyperbolic_range_eV": 0.0, "absorption_of_a_small_sphere_in_water_um2_per_um3": {"400 to 700 nm": 29, "700 to 1350 nm": 7.4}, "mean_interband_ε2_from_800_to_2500_nm": 30}, "ground_state": {"method": "r²SCAN", "program": "dft", "energy_above_hull_meV_per_atom": 31, "magnetic_order": "none"}, "notes_on_the_results": {"notes": ["In this method it is a semimetal, whose few free carriers depend on how the Fermi level is smeared. Their plasma energy comes out about 1.2 eV (1.7 along b, 0.9 at 49° from a and 0.7 at 36° from c), which is too rough to count as a value, and the plasmon gets none either.", "The mean ε₂ of the transitions between bands is already over 1 at 0.3 eV, the lowest energy that is looked at, so no onset is given.", "At 633 nm, depending on the polarisation, the reflectance runs from 52 to 57%, a contrast of 5 points.", "Between 0.5 and 5 eV, a small sphere of it in water absorbs with its most prominent peak at 4.72 eV, where its cross-section for each volume is 117 μm² per μm³ and ε is −2.4 + 2.9i for the polarisation that absorbs most. The sphere's plasmon needs ε₁ near −3.5 and a small ε₂.", "From 2.36 eV to 3.79 eV, ε₁ is negative for one polarisation and positive for another, and that is the widest of several such stretches. But to count as hyperbolic it has to be larger in size than ε₂ in both, and no such range is 0.05 eV wide. Within that stretch it comes nearest at 3.35 eV, where ε is −4.6 + 11i at 24° from a and 2.3 + 6.1i at 37° from c."]}, "run_times": {"this_property": ["r²SCAN single point with independent-particle optics (8 atoms, 210 k-points, 105-point k-mesh for the optics, 155 bands, k·p interpolation between the k-points): 1.9 min on 4 vCPUs (AMD EPYC)."]}}